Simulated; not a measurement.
{"formula": "AgCr2S4", "space_group": "Fd-3m", "property": "magnetic ground state among collinear orders", "method": {"name": "r²SCAN", "program": "dft", "known_error": "On metals of V to Ni other than oxides and halides in our tests, it told rightly whether a magnet has a net moment or is an antiferromagnet in 82 of 96, made strong magnets' net moments 14% too large on average, and gave moments to 13 of 22 that have no magnetic order. Its competing phases and elements may have used one too. Put on one zero, their energies agreed within 0.13 meV per atom in nine of ten, but about one magnetic run in fifty ended in another state."}, "notes": ["The moments are spins alone, and a site's is that within a sphere whose radius is about 0.4 of its atom's shortest bond.", "The polarisation is averaged over about 0.1 eV.", "Moments that are too large can reverse the polarisation's sign, as they do in iron.", "In our tests r²SCAN made most magnetic metals' net moments too large, a few by over half. A weak moment can be several times too large, and even a large one may not be real.", "Without a U, r²SCAN can turn an insulating sulfide or selenide with moments into a metal, as r²SCAN did GaV₄S₈ in our tests, though most such metals had no gap in HSE06 either."], "caution": "Some of these results are doubtful; see the notes after them.", "structure": {"origin_choice": 2, "cell": {"a": 10.142}, "sites": [["Ag", "8a", 0.125, 0.125, 0.125], ["Cr", "16d", 0.5, 0.5, 0.5], ["S", "32e", 0.2641, 0.2641, 0.2641]], "relaxed_in": "r²SCAN", "starting_structure": "a calculated one from the Materials Project"}, "values": {"magnetic_order": "ferromagnetic", "kind_of_order_is_decided_in_this_method": true, "net_moment_μB_per_formula_unit": 5.12, "magnetisation_T": 0.46, "site_moments_μB": {"Ag": -0.11, "Cr": 2.72, "S": -0.18}, "spin_polarisation_at_fermi_level_percent": 61, "list_of_orders": [{"order": "parallel spins", "energy_meV_per_magnetic_atom": 0}, {"order": "spins opposed in 1/4 of the Cr–Cr pairs at 3.59 Å and half at 6.21 Å", "energy_meV_per_magnetic_atom": 48}, {"order": "spins opposed in 1/3 of the Cr–Cr pairs at 3.59 Å and 2/3 at 6.21 Å", "energy_meV_per_magnetic_atom": 63}, {"order": "spins opposed in 2/3 of the Cr–Cr pairs at 3.59 Å and 1/3 at 6.21 Å", "energy_meV_per_magnetic_atom": 91}]}, "ground_state": {"method": "r²SCAN", "program": "dft", "energy_above_hull_meV_per_atom": 5}, "notes_on_the_results": {"notes": ["By their coarse meshes of k-points, the list's energies can be several meV off.", "Learned potentials relaxed some other structures of this formula and put them higher, and DFT didn't calculate them, so one may still be lower.", "This is the lowest state found from six collinear starts. The list's distances and energies, per Cr, are from rougher runs with fewer k-points, on the structure relaxed from parallel spins. With the two compared states relaxed and with the full k-points, the best other state lies 45 meV per Cr higher. The list leaves out further states, from +108 up.", "It isn't a half-metal: the minority spin has a gap of 1.35 eV, but the Fermi level lies 0.20 eV below it."]}}